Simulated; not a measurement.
{"formula": "K2BeVSe4", "space_group": "Fddd", "property": "electric field gradients and quadrupole couplings", "method": {"name": "r²SCAN+rVV10", "program": "dft", "known_error": "In our tests on 74 crystals, none a known magnet or with a U, 83 quadrupole couplings lay typically 10% from the measured ones, but small ones can be far off, and in four salts with nearly degenerate d orbitals Fe's Mössbauer splittings were mostly 1.6 to 3 times too large."}, "notes": ["The gradients are for atoms at rest. Vzz is the tensor's principal value of largest size. A coupling is the size of eQVzz/h, for the isotope's tabulated quadrupole moment Q (Stone, IAEA, INDC(NDS)-0833, 2021).", "The gradients are those of the magnetic state, whose order, uneven filling of the orbitals or slight distortion can give a site a gradient or an asymmetry that the structure's symmetry forbids. Where it makes a site's atoms differ, the largest is given. An NQR line leaves out the hyperfine field of that order, which would split it.", "The remaining notes are on the crystal's structure and ground state.", "Without a U, r²SCAN+rVV10 can turn an insulating sulfide or selenide with moments into a metal, as r²SCAN did GaV₄S₈ in our tests, though most such metals had no gap in HSE06 either.", "r²SCAN+rVV10 can give a metal moments that are too large, or that the real one lacks, and can choose the wrong order."], "caution": "Some of these results are doubtful; see the notes after them.", "values": {"sites": {"K": {"Vzz_1e21_V_per_m2": 0.78, "asymmetry": 0.03, "isotope": "39K", "quadrupole_coupling_size_MHz": 1.14, "highest_NQR_line_MHz": 0.568}, "Be": {"Vzz_1e21_V_per_m2": -0.04}, "V": {"Vzz_1e21_V_per_m2": -3.52, "asymmetry": 0.14, "Vzz_axis": "along a", "isotope": "51V", "quadrupole_coupling_size_MHz": 4.43, "highest_NQR_line_MHz": 0.947}, "Se": {"Vzz_1e21_V_per_m2": 5.49, "asymmetry": 0.58}}}, "structure": {"origin_choice": 2, "cell": {"a": 5.594, "b": 13.135, "c": 23.367}, "sites": [["K", "16g", 0.125, 0.125, 0.305], ["Be", "8a", 0.125, 0.125, 0.125], ["V", "8b", 0.125, 0.125, 0.625], ["Se", "32h", 0.1134, 0.2773, 0.4297]], "relaxed_in": "r²SCAN+rVV10", "starting_structure": "a calculated one from the Alexandria database"}, "ground_state": {"method": "r²SCAN+rVV10", "program": "dft", "energy_above_hull_meV_per_atom": 54, "magnetic_order": "ferromagnetic", "kind_of_order_is_decided_in_this_method": false}, "notes_on_the_results": {"notes": ["By Löwdin's projections, V's d orbitals hold 3.73 electrons, and dxy + dx²−y² − (dxz + dyz)/2 − dz² is −0.16, with z along the axis of Vzz. These counts move charge from anions to cations, so they compare only between sites with like neighbours, and to about 0.03 electron. A positive imbalance makes Vzz more positive, but uneven p orbitals, which aren't counted, often outweigh it.", "At K, Be and Se, a coarser mesh of k-points may change the gradient by up to a quarter, or by 0.04 × 10²¹ V/m² where it is small.", "At Be the asymmetry comes out as 0.96, and 9Be's coupling and highest NQR line as 0.046 and 0.026 MHz. Only Vzz is given as a value, and it shows only that the gradient is near zero, since in a metal so small a one may be mostly the k-mesh's noise.", "Where the asymmetry is near 1, Vzz's sign and axis say little.", "The remaining notes are on the crystal's structure and ground state.", "The magnetic order is undecided, since the lowest states are too close to rank with confidence."]}, "run_times": {"this_property": ["r²SCAN+rVV10 single point with electric field gradients, 2 runs (16 atoms, spin-polarised): 31 s (225 k-points) and 1.8 min (540 k-points) on 16 vCPUs.", "r²SCAN+rVV10 single point (16 atoms, 240 k-points, spin-polarised): 80 s on 16 vCPUs (Intel Xeon).", "Together these used 59 vCPU-minutes."]}}